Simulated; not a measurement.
{"formula": "Tm6Ni2Ga", "space_group": "Immm", "property": "electric field gradients and quadrupole couplings", "method": {"name": "r²SCAN", "program": "our DFT code", "known_error": "In our tests on 74 crystals, 83 quadrupole couplings of various elements lay typically 10% from the measured ones, and within 25% four times in five, though small ones can be far off."}, "notes": ["The gradients are for atoms at rest. Vzz is the tensor's principal value of largest size. A coupling is the size of eQVzz/h, for the isotope's tabulated quadrupole moment Q (Stone, IAEA, INDC(NDS)-0833, 2021). A site's number counts its element's sites in the structure's order.", "In our tests on five metals of lanthanides with 4f in the core, each relaxed in both codes, our DFT code's and VASP's gradients at atoms other than the lanthanide and Pt differed by up to a quarter, and small ones and their asymmetries by more.", "Any hyperfine field from the 4f moments of Tm is left out.", "The remaining notes are on the crystal's structure and ground state.", "Tm is calculated as trivalent, with its 4f electrons held in the core, so their moment and levels are left out. Its PAW file is pslibrary's, regenerated with an added f projector that was set by agreement with VASP."], "caution": "Some of these results are doubtful; see the notes after them.", "structure": {"cell": {"a": 9.12, "b": 9.38, "c": 9.688}, "sites": [["Tm", "8l", 0, 0.3026, 0.2354], ["Tm", "8m", 0.1943, 0, 0.1726], ["Tm", "8n", 0.2837, 0.3202, 0], ["Ni", "4g", 0, 0.151, 0], ["Ni", "4i", 0, 0, 0.3778], ["Ga", "2b", 0, 0.5, 0.5], ["Ga", "2d", 0.5, 0, 0.5]], "relaxed_in": "r²SCAN", "starting_structure": "a calculated one from the Materials Project"}, "values": {"sites": {"Tm1": {"Vzz_1e21_V_per_m2": null}, "Tm2": {"Vzz_1e21_V_per_m2": null}, "Tm3": {"Vzz_1e21_V_per_m2": null}, "Ni1": {"Vzz_1e21_V_per_m2": 7.24, "asymmetry": 0.62, "isotope": "61Ni", "quadrupole_coupling_size_MHz": 28.4, "highest_NQR_line_MHz": 15.1}, "Ni2": {"Vzz_1e21_V_per_m2": -5.13, "asymmetry": 0.71, "isotope": "61Ni", "quadrupole_coupling_size_MHz": 20.1, "highest_NQR_line_MHz": 10.9}, "Ga1": {"Vzz_1e21_V_per_m2": 2.18, "asymmetry": 0.97, "Vzz_axis": "along b", "isotope": "69Ga", "quadrupole_coupling_size_MHz": 9.02, "highest_NQR_line_MHz": 5.17}, "Ga2": {"Vzz_1e21_V_per_m2": 2.91, "asymmetry": 0.19, "Vzz_axis": "along b (towards a neighbouring Ni)", "isotope": "69Ga", "quadrupole_coupling_size_MHz": 12.1, "highest_NQR_line_MHz": 6.06}}}, "ground_state": {"method": "r²SCAN", "program": "our DFT code", "energy_above_hull_meV_per_atom": 0, "magnetic_order_without_4f_moments": "none"}, "notes_on_the_results": {"notes": ["In 10²¹ V/m², Vzz comes out as +11.2 (asymmetry 0.80) at Tm1, −2.61 (asymmetry 0.79) at Tm2 and −19.9 (asymmetry 0.18) at Tm3. That isn't given as a value, since the 4f electrons are frozen as a round shell, which leaves out their own gradient.", "By Löwdin's projections, Ga1's p orbital along the axis of Vzz holds 0.93 electrons, and the two across it 0.94 each on average; Ga2's p orbital along the axis of Vzz holds 0.84 electrons, and the two across it 0.90 each on average. These counts move charge from anions to cations, so they compare only between sites with like neighbours, and to about 0.03 electron. In our tests an imbalance of under 0.2 electron followed the gradient poorly.", "The gradient at Ni1 and Ni2 is less sure than the known error says. In our repeats of gradients over 0.3 × 10²¹ V/m² that passed our other checks, our DFT code's and VASP's sizes differed by over a quarter at 17 of 48 sites of Ni and 12 of 44 of Ir, against 4% of all others.", "At Ni1 and Ni2, a coarser mesh of k-points may change the gradient by up to a quarter, or by 0.04 × 10²¹ V/m² where it is small.", "Where the asymmetry is near 1, Vzz's sign and axis say little."]}, "run_times": {"this_property": ["Our DFT code, r²SCAN single point with electric field gradients, 2 runs (18 atoms): 41 s (500 k-points) and 46 s (6×6×6 k-mesh) on 16 vCPUs.", "Our DFT code, r²SCAN single point (18 atoms, 6×6×6 k-mesh): 34 s on 16 vCPUs (AMD EPYC).", "Together these used 32 vCPU-minutes."]}}